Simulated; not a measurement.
{"what": "The least recoil energy that knocks Si off a surface, as in sputtering and in the ion step of plasma atomic layer etching", "surface": "bare Si₀.₅Ge₀.₅(100), with buckled dimers (p(2×2))", "kick": "It's given to the Si atom, along the outward normal.", "series": "Other records change the material, its ending, the modifier, its coverage, the kicked atoms or the angle.", "method": "Born–Oppenheimer molecular dynamics in plane-wave PAW DFT, with r²SCAN in VASP, a cutoff of 400 eV and no dipole correction. It has a shifted 2×2 mesh, Gaussian smearing of 0.08 eV, whose free energy it follows, and the PAW files Ge, H and Si.", "search": "The kicked atoms are given one common velocity, and the rest start still, at 0 K. Velocity Verlet moves them on VASP's forces, with no thermostat and a time step that keeps each move under about 0.1 Å. As bonds stretch, the electrons are solved again from spin-polarised starts, and a lower state is taken. A trial near the threshold then goes back to about where that state became the lower. The energy that it still gains is added to the outward motion of the kicked atoms and their ligands. A trial ends once the leading atom has turned back, or has come clear, with whatever it carries, by 2.5 Å more than the covalent radii's sum and at least 4 Å, or by 0.8 Å less once it's over the whole slab and pulled by under 0.2 eV/Å. One that does neither in 1.6 ps or 700 steps, or that nears the slab's next image, counts as not leaving. One that is clear counts as leaving if it has energy to spare. That is its kinetic energy along the normal, less the binding that remains and the numerical drift of the total energy, of which a hot molecule, or one with atoms that weren't kicked, is charged only its rise's share. The binding comes from the slab and the fragment calculated apart, each neutral and as it stands. Kicks are tried until one that takes it off and one that doesn't lie within 6%. That assumes that a stronger kick never does less, which can fail where the atom runs into others or can take them with it. Where that seemed likely, a weaker kick was tried too.", "limits": "This is one site and one direction, and counts only the first flight. What leaves is taken to be neutral, and the electrons stay in their lowest state that was found. Their total spin is free to change, which a real flight may be too quick for, and would then cost more. There are no vibrations, which would spread the threshold, and no spin–orbit coupling, which would lower it for a heavy open-shell atom. It isn't the ion energy at which sputtering begins, since an ion passes on only part of its energy, and that has to be turned outwards.", "check_against_measurements": "Three thresholds in r²SCAN were checked against electron-beam damage. A threshold's largest part is the energy to free an atom, which was checked by 24 elements' cohesive energies, without zero-point or spin–orbit terms. In r²SCAN those are a mean of 0.36 eV (6%) off, and the differences between elements 0.51 eV (25%), of which 94% have the right sign. The three thresholds meet the marks that were set beforehand, and those differences miss theirs, of 20%. Neither check has a surface of this sort, so it's unchecked.", "slab": "Ge₂₈H₁₆Si₂₈, over 122 Å². The slab was cut from the bulk crystal, with 7 atomic layers and an H-capped back. The lowest 2 layers and their H are held. The alloy is one random arrangement, with each layer half Ge and every dimer Si–Ge, whereas Ge gathers at a real face. Its lattice is r²SCAN+rVV10's, from our DFT code. Its free atoms were relaxed in r²SCAN in VASP, to a largest force of 0.04 eV/Å.", "threshold_in_r²SCAN": {"eV": 6.83, "between_eV": [6.647, 7.013], "found": "as the middle of those two kicks, to within 2.7%", "the_Si_leaves_just_above_it_as": "Si", "ratio_to_the_frozen_removal_energy": 1.09}, "the_kicked_atoms": {"about": "In r²SCAN, before the kick. Bonds are judged by distance, up to 1.25 times the covalent radii's sum, but none is counted between a compound's cations, and only one for an H on a non-metal. Bader's charges scatter by about 0.1 e between like atoms, and divide a bond between the host's own atoms unreliably.", "kicked_mass_Da": 28.1, "depth_of_the_Si_under_the_highest_atom_Å": 0.94, "bonds_to_the_rest_Å": {"Si–Si": [2.32, 2.33], "Si–Ge": [2.46]}, "Bader_charges_e": {"the_kicked_Si": -0.15, "mean_of_the_atoms_that_hold_it": {"Ge": 0.01, "Si": 0.18}}, "the_slab's_gap_on_these_k_points_eV": 0.58}, "frozen_removal_energy": {"about": "The energy to take the kicked atoms far away with every atom frozen, theirs and the slab's, as single points on the r²SCAN structure. The slab and the free atoms are each neutral, and each the lowest that a few starting spins led to. The other methods start from r²SCAN's electronic states, and only rVV10 has long-range dispersion. Nothing relaxes, so it's more than a desorption energy.", "eV": {"r²SCAN": 6.27, "r²SCAN+rVV10": 6.43, "PBEsol": 6.57, "RPBE": 5.63, "HSE06": 6.32}, "the_methods": "agree that it costs energy", "spread_eV": 0.94, "spread_%_of_r²SCAN's": 14.9, "moments_in_r²SCAN_μB": {"free Si": 2, "the slab that is left": 0.0}}, "trials_in_r²SCAN": [{"kick_eV": 6.647, "outcome": "the Si turned back", "after_fs": 165, "steps_calculated": 64, "highest_rise_Å": 3.58, "gained_by_changes_of_spin_state_eV": 0.07, "drift_of_the_total_energy_%_of_the_kick": -2.4}, {"kick_eV": 7.013, "outcome": "Si leaves", "after_fs": 146, "steps_calculated": 61, "highest_rise_Å": 4.57, "kinetic_energy_along_the_normal_eV": 0.27, "binding_that_remains_eV": 0.13, "spare_eV": 0.14, "gained_by_changes_of_spin_state_eV": 0.25, "drift_of_the_total_energy_%_of_the_kick": 0.1}, {"kick_eV": 9.081, "outcome": "Si leaves", "after_fs": 78, "steps_calculated": 59, "highest_rise_Å": 4.37, "kinetic_energy_along_the_normal_eV": 2.59, "binding_that_remains_eV": 0.13, "spare_eV": 2.46, "gained_by_changes_of_spin_state_eV": 0.08, "drift_of_the_total_energy_%_of_the_kick": -0.1}], "least_energy_of_a_particle_that_could_give_the_kick": {"about": "By the kinematics of one elastic head-on collision, from the r²SCAN threshold. They hold only for one direct hit from behind the atom, as by an electron that has crossed a thin foil, and aren't thresholds for a plasma's ions.", "an_ion_eV": {"He": 15.6, "Ne": 7.02, "Ar": 7.04, "Kr": 9.08, "Xe": 11.8}, "an_electron_keV": 81.0}, "tests_of_the_method": {"The frozen removal energy in r²SCAN on a Γ-centred 3×3 mesh": {"eV": 6.25, "difference_eV": -0.02, "difference_%": -0.3}}, "structure": {"about": "In Å, with atoms counted from 0.", "cell": [[11.067, 0.0, 0.0], [0.0, 11.067, 0.0], [0.0, 0.0, 23.5]], "symbols": ["Si", "Si", "Ge", "Si", "Ge", "Si", "Ge", "Ge", "Ge", "Si", "Ge", "Si", "Si", "Si", "Ge", "Ge", "Si", "Ge", "Ge", "Si", "Ge", "Si", "Si", "Ge", "Si", "Ge", "Si", "Ge", "Si", "Ge", "Ge", "Si", "Ge", "Si", "Si", "Ge", "Si", "Ge", "Ge", "Si", "Ge", "Si", "Si", "Ge", "Ge", "Ge", "Si", "Si", "Si", "Ge", "Si", "Ge", "Si", "Ge", "Si", "Ge", "H", "H", "H", "H", "H", "H", "H", "H", "H", "H", "H", "H", "H", "H", "H", "H"], "positions": [[8.3, 5.533, 2.959], [0.0, 8.3, 2.959], [8.3, 0.0, 2.959], [0.0, 2.767, 2.959], [2.767, 5.533, 2.959], [5.533, 8.3, 2.959], [2.767, 0.0, 2.959], [5.533, 2.767, 2.959], [9.683, 4.15, 4.343], [1.383, 6.917, 4.343], [9.683, 9.683, 4.343], [1.383, 1.383, 4.343], [4.15, 4.15, 4.343], [6.917, 6.917, 4.343], [4.15, 9.683, 4.343], [6.917, 1.383, 4.343], [0.046, 5.525, 5.701], [2.772, 8.252, 5.74], [0.008, 0.031, 5.764], [2.709, 2.831, 5.668], [5.546, 5.516, 5.723], [8.239, 8.325, 5.682], [5.539, 11.062, 5.717], [8.35, 2.715, 5.787], [1.349, 4.144, 7.134], [4.185, 6.901, 7.229], [1.42, 9.68, 7.05], [4.092, 1.407, 6.981], [6.957, 4.139, 7.059], [9.64, 6.915, 6.971], [6.889, 9.685, 7.175], [9.735, 1.38, 7.242], [2.728, 5.491, 8.624], [5.54, 8.308, 8.645], [2.763, 11.052, 8.359], [5.539, 2.772, 8.406], [8.274, 5.542, 8.354], [11.055, 8.318, 8.389], [8.348, 11.049, 8.654], [0.043, 2.764, 8.575], [4.063, 3.987, 10.046], [7.016, 6.879, 9.853], [4.064, 9.745, 9.845], [6.992, 1.523, 10.035], [9.617, 4.204, 9.869], [1.455, 7.081, 10.019], [9.643, 9.507, 9.99], [1.479, 1.324, 9.836], [6.188, 4.841, 10.642], [8.656, 7.818, 11.494], [4.861, 0.705, 10.642], [7.906, 3.323, 11.544], [10.392, 6.308, 10.661], [2.402, 8.883, 11.497], [0.643, 10.357, 10.606], [3.112, 2.185, 11.531], [7.483, 4.721, 2.046], [9.133, 6.326, 2.044], [0.831, 9.102, 2.049], [10.237, 7.505, 2.044], [7.467, 10.225, 2.018], [9.121, 0.841, 2.006], [10.257, 1.954, 2.036], [0.807, 3.582, 2.037], [3.584, 6.371, 2.0], [1.93, 4.685, 2.029], [6.342, 9.119, 2.042], [4.724, 7.488, 2.036], [1.928, 10.234, 2.017], [3.598, 0.842, 2.015], [6.372, 3.599, 2.017], [4.704, 1.916, 2.021]], "held_atoms": [0, 1, 2, 3, 4, 5, 6, 7, 8, 9, 10, 11, 12, 13, 14, 15, 56, 57, 58, 59, 60, 61, 62, 63, 64, 65, 66, 67, 68, 69, 70, 71], "kicked_atoms": [54], "direction_of_the_kick": [0, 0, 1], "moves_of_over_0.2_Å_by_the_end_of_the_trial_at_7.013_eV": {"Ge 27": [-0.1, -0.09, 0.18], "Si 34": [-0.09, -0.09, 0.19], "Ge 37": [-0.02, 0.14, 0.16], "Si 46": [0.34, 0.25, 0.2], "Si 47": [-0.2, -0.19, 0.19], "Ge 49": [0.13, 0.15, 0.14], "Ge 53": [-0.17, 0.13, -0.02], "Si 54": [0.03, 0.21, 4.57]}}, "run_times": ["r²SCAN relaxation in VASP (72 atoms): 270 s on 32 vCPUs (AMD EPYC).", "single point in VASP (r²SCAN), 6 runs (71 to 72 atoms): 48 to 778 s each on 32 vCPUs (AMD EPYC, Intel Xeon).", "single points of a free atom or molecule in VASP, in several spin states (r²SCAN) (1 atoms): 33 s on 16 vCPUs (AMD EPYC).", "a leg of a r²SCAN trajectory in VASP, 6 runs (72 atoms): 1,095 to 5,035 s each on 32 vCPUs (AMD EPYC, Intel Xeon).", "single points in VASP (r²SCAN, r²SCAN+rVV10, PBEsol, RPBE), 2 runs (71 to 72 atoms): 174 to 714 s each on 32 vCPUs (AMD EPYC, Intel Xeon).", "single points of a free atom or molecule in VASP, in several spin states (r²SCAN, r²SCAN+rVV10, PBEsol, RPBE) (1 atoms): 51 s on 16 vCPUs (AMD EPYC).", "r²SCAN single point in VASP, with Bader's charges by critic2 (72 atoms): 80 s on 32 vCPUs (AMD EPYC).", "single points in VASP (r²SCAN, HSE06), 2 runs (71 to 72 atoms): 819 to 1,243 s each on 32 vCPUs (AMD EPYC).", "single points of a free atom or molecule in VASP, in several spin states (r²SCAN, HSE06) (1 atoms): 46 s on 16 vCPUs (AMD EPYC)."]}